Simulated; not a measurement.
{"formula": "K4RaH6", "space_group": "Cmcm", "property": "relaxed structure and formation energy", "method": {"name": "r²SCAN", "program": "dft", "known_error": "On compounds other than oxides and halides in our tests, it missed measured formation enthalpies by 0.06 eV per atom and volumes by 1.6% on average."}, "notes": ["A learned potential took the relaxation's first steps, and DFT finished it. No distortion of lower symmetry was looked for, except any that an order of spins or orbitals brings, so the crystal may be unstable against one.", "The values with spin–orbit coupling rest on a further run, with no atom moved. All the others leave it out.", "The hull is built from a list of measured and predicted phases of these elements, in the same method. Most of those were relaxed by a learned potential and then loosely by DFT, which in a few left the potential's cell as it was.", "The formation energy leaves out zero-point energy, which matters with so much hydrogen.", "A label such as K1 counts that element's sites, in the structure's order.", "The formation energy is relative to bcc K, bcc Ra and H₂ molecules.", "Our list of phases has no other structure of this formula, so none was compared.", "Nearly all the compounds of Ra from which the hull is built are copies of like elements' compounds, so a missing competing phase is likelier than usual.", "Radium has no stable isotope, so this crystal is radioactive.", "The gap in r²SCAN is typically 20 to 30% too narrow, by our tests."], "values": {"formation_energy_eV_per_atom": -0.322, "energy_above_hull_meV_per_atom": 36, "cohesive_energy_eV_per_atom": 2.04, "band_gap_eV": 3.21, "gap_is_direct": false, "least_direct_gap_eV": 3.27, "density_g_per_cm3": 2.57, "volume_Å3_per_atom": 22.79, "magnetic_order": "none", "formation_energy_with_spin_orbit_eV_per_atom": -0.323, "band_gap_with_spin_orbit_eV": 3.21, "least_direct_gap_with_spin_orbit_eV": 3.22, "dimensions_of_bonding": 3, "is_polar": false, "nearest_neighbours_Å": {"K–H": 2.6, "Ra–H": 2.7}, "neighbours": {"K1 and K2": "6 H at 2.60 to 2.95 Å [KH₆ octahedron, uneven bonds, angles 82 to 100°]", "Ra": "8 H (2 at 2.70, 4 at 2.87 and 2 at 3.21 Å)", "H1": "6 K at 2.83 Å", "H2": "2 K at 2.60 Å and 2 Ra at 2.70 Å", "H3": "5 K (2 at 2.81, 2 at 2.83 and 1 at 2.95 Å) and 1 Ra at 3.21 Å", "H4": "3 K (1 at 2.64 and 2 at 2.89 Å) and 2 Ra at 2.87 Å"}, "shortest_distances_of_other_pairs_Å": {"K–K": 3.92, "Ra–Ra": 3.99}, "lowest_mixture_of_other_formulas": [{"formula": "KH", "space_group": "Fm-3m", "share_of_atoms": 0.727, "formation_energy_eV_per_atom": -0.292, "structure_is_from": "the Materials Project"}, {"formula": "RaH2", "space_group": "Pnma", "share_of_atoms": 0.273, "formation_energy_eV_per_atom": -0.536, "structure_is_by_analogy": true}], "energy_above_that_mixture_meV_per_atom": 36}, "structure": {"cell": {"a": 3.988, "b": 13.189, "c": 19.064}, "sites": [["K", "8f", 0, 0.0906, 0.1346], ["K", "8f", 0, 0.3615, 0.0433], ["Ra", "4c", 0, 0.834, 0.25], ["H", "4a", 0, 0, 0], ["H", "4c", 0, 0.196, 0.25], ["H", "8f", 0, 0.2671, 0.5969], ["H", "8f", 0, 0.4404, 0.1706]], "relaxed_in": "r²SCAN", "before_relaxation": {"source": "a guess, made by putting other elements into another crystal's structure, with its cell estimated from like compounds, by learned potentials and a fit to DFT's volumes", "space_group": "Cmcm", "cell": {"a": 3.965, "b": 13.275, "c": 18.955}, "sites": [["K", "8f", 0, 0.0896, 0.1353], ["K", "8f", 0, 0.3621, 0.0416], ["Ra", "4c", 0, 0.8344, 0.25], ["H", "4a", 0, 0, 0], ["H", "4c", 0, 0.195, 0.25], ["H", "8f", 0, 0.2661, 0.5986], ["H", "8f", 0, 0.4402, 0.1696]]}}, "notes_on_the_results": {"notes": ["Through its 8 H, Ra shares faces with 2 Ra. That count leaves out K.", "The relaxed crystal is itself among the listed phases, one built by analogy with a form of K₄BaH₆.", "No moments survive from a start with parallel spins.", "The band gap is indirect, from the zone-boundary point k = (0.5, 0.5, 0) to Γ. The least direct gap lies at Γ. Here k is in the reciprocal axes of the conventional cell."]}, "run_times": {"relaxation_and_ground_state": ["The learned potential PET-MAD, first guess at the structure, which DFT may not use (22 atoms): 12 s on 4 vCPUs (AMD EPYC).", "r²SCAN single point, 2 runs (22 atoms): 11 s (15 k-points) and 98 s (24 k-points, spin-polarised) on 4 vCPUs (Intel Xeon).", "r²SCAN relaxation, 2 runs (22 atoms): 18 s (24 k-points, 7 steps) and 20 s (80 k-points, 2 steps) on 16 vCPUs.", "r²SCAN single point with band energies, 2 runs (22 atoms, 24 k-points): 10 s (bands at 27 k-points) and 19 s (bands at 83 k-points) on 16 vCPUs (Intel Xeon).", "r²SCAN+SOC single point with band energies (22 atoms, 15 k-points, bands at 9 k-points): 49 s on 16 vCPUs (Intel Xeon).", "Together these used 39 vCPU-minutes."]}}